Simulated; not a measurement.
{"formula": "Li2YBiS4", "space_group": "P2/m", "property": "refractive index and optical absorption", "method": {"name": "r²SCAN with spin–orbit coupling, by independent particles, with the shift that would give HSE06's gap without the coupling, and without excitons, local fields or phonons", "program": "dft", "known_error": "In our tests it missed 15 measured gaps of compounds of Tl, Pb or Bi by 0.4 eV on average, mostly too low, and eight refractive indices were 4% too high."}, "notes": ["Each transition is smeared by 0.1 eV, which limits how well an onset is placed.", "The remaining notes are on the crystal's structure and ground state.", "Without spin–orbit coupling, the gap in r²SCAN of a compound of Pb, Bi or Po can be far wider than the real one, as it is in PbTe and Bi₂Te₃.", "With spin–orbit coupling a gap in r²SCAN is usually too narrow, so it needn't be nearer the real one than the gap without."], "structure": {"cell": {"a": 6.647, "b": 3.932, "c": 6.859, "beta": 110.25}, "sites": [["Li", "1a", 0, 0, 0], ["Li", "1f", 0, 0.5, 0.5], ["Y", "1e", 0.5, 0.5, 0], ["Bi", "1g", 0.5, 0, 0.5], ["S", "2m", 0.2487, 0, 0.7541], ["S", "2n", 0.2422, 0.5, 0.2394]], "relaxed_in": "r²SCAN", "starting_structure": "a calculated one from the Alexandria database"}, "values": {"refractive_index_at_long_wavelengths": 2.74, "electronic_permittivity": 7.52, "refractive_index_at_589_nm": 3.09, "refractive_index_at_589_nm_by_polarisation": {"at 9° from a": 2.94, "nearly perpendicular to the ab plane": 3.16, "along b": 3.17}, "birefringence_at_long_wavelengths": 0.148, "birefringence_at_589_nm": 0.235, "abbe_number": null, "onset_of_direct_absorption_at_1_per_μm_eV": 2.46, "onset_above_band_gap_eV": 0.46, "onset_of_direct_absorption_at_10_per_μm_eV": 2.69, "direct_absorption_at_589_nm_per_μm": 0, "efficiency_of_an_ideal_solar_cell_0.5_μm_thick_by_direct_absorption_percent": 10.1}, "ground_state": {"method": "r²SCAN", "program": "dft", "energy_above_hull_meV_per_atom": 3, "magnetic_order": "none"}, "notes_on_the_results": {"notes": ["Every transition is moved up by 0.31 eV, which without the coupling would make the least direct gap 3.01 eV, as in HSE06. The coupling narrows r²SCAN's least direct gap by 0.56 eV, to 2.14 eV, which the shift makes 2.45 eV. It narrows r²SCAN's band gap by 0.65 eV, and the same change turns the 2.64 eV in HSE06 into 2.00 eV.", "Some polarisation reaches 1 per μm at 2.45 eV, and at 2.54 eV all of them do, a spread of 0.09 eV. The first polarisation lies perpendicular to the ab plane and the last at 4° from a, 87° apart.", "Up to 9 eV, the mean ε₂, smoothed by 0.1 eV, has peaks of 9.1 at 3.8 eV and 11 at 5.0 eV.", "The mean index rises by 0.5387 from 656 to 486 nm, for an Abbe number of 3.9, which doesn't count, since the crystal absorbs at or near those wavelengths.", "Sunlight (AM1.5G) offers 14.7 mA/cm² above the band gap of 2.00 eV, of which a film 500 nm thick on a mirror, with no reflection at its front, absorbs 6.6 by direct transitions. With only the radiative loss of a perfect absorber with that gap, a film's efficiency would be 10.1%. With so indirect a gap a real film also absorbs with a phonon's help, as silicon does, and could be far more efficient.", "Without the coupling, by the same functional and shift, absorption would reach 1 per μm at 3.15 eV, which is 0.51 eV above its band gap of 2.64 eV; the spread between polarisations would be 0.44 eV; the index at 589 nm would be 2.88; the Abbe number would be 9.8; a film's efficiency would be 2.9%."]}, "run_times": {"this_property": ["r²SCAN single point (8 atoms, 54 k-points): 5 s on 4 vCPUs (AMD EPYC).", "HSE06 single point with band energies (8 atoms, 54 k-points, bands at 6 k-points): 9 s on 16 vCPUs (AMD EPYC).", "r²SCAN+SOC single point with band energies (8 atoms, 54 k-points, with a search for the band edges over many further k-points): 8 s on 16 vCPUs (AMD EPYC).", "r²SCAN+SOC single point with independent-particle optics (8 atoms, 128 k-points, 3,456-point k-mesh for the optics, 132 bands): 3.5 min on 16 vCPUs (AMD EPYC).", "r²SCAN single point with independent-particle optics (8 atoms, 128 k-points, 3,456-point k-mesh for the optics, 66 bands): 28 s on 16 vCPUs (AMD EPYC).", "r²SCAN single point with independent-particle optics (8 atoms, 96 k-points, 24-point k-mesh for the optics, 66 bands, k·p interpolation between the k-points): 31 s on 4 vCPUs (Intel Xeon).", "Together these used 71 vCPU-minutes."]}}